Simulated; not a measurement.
{"material": "amorphous SiO₂/largely crystalline HfO₂ with an oxide layer of 50% W and 50% Yb, at 10.9×10¹⁴ cations/cm²", "family": "thinner and thicker dipole layers between amorphous silica and largely crystalline hafnia", "design": {"dopant": "Yb", "codopant": "W", "share": 50, "cations": 12}, "added_cations_1e14_per_cm2": {"W": 5.44, "Yb": 5.44}, "method": "Learned potentials made this structure. NEP89 quenched the two films, and PET-MAD relaxed them, and then, with every mass set to 25 u, melted the middle of the stack at 5000 K, held it at 3200 K for 4.5 ps, cooled it to 1400 K in 9 ps and then to 100 K, and relaxed it. r²SCAN in VASP at 420 eV (PAW, Γ point, dipole correction) then relaxed it for up to 12 steps, towards 0.12 eV/Å. Atoms tagged 0 stayed where the potentials put them, and those tagged 2 moved as one body. A threshold shift is the vacuum step of a blank, which is the same stack with a layer of HfO₂, less this stack's. The learned potential is poor for open 4f shells, so it melted Lu in place of Yb, and only the DFT relaxation tells the two apart. There Yb is trivalent, with its 4f electrons held in the core, so their levels are left out of the gap. Our DFT code has no PAW file of Eu, Gd or Yb with 4f in the core, so VASP calculated these cells. The undoped ones are our DFT code's. The blank's layer has as many cations as this one. What HSE06 adds to the blank is taken from a blank with eight. No cell was tested for whether bonds still join the silica to the hafnia.", "check_against_measurements": "At this dose the method failed its check. With La, Al and Y, mean shifts from the blank were 0.37 V off, where predicting no shift gives 0.29, though the three came out in the measured order. From the stack with no layer, which wasn't the check's zero, they were 0.20 V off. The measured values were interpolated or scaled from other doses, and the other elements and quantities are unchecked at this one. No measured shift was compared for W. No measured shift was compared for Yb.", "limits": "There is no silicon channel, gate metal or fixed charge, and the layer was put at the interface by hand. The potentials have no explicit long-range electrostatics. PET-MAD's energies favour large dipoles more than r²SCAN's do, so it probably exaggerates differences between layers. The slab's free faces can set its gap. The melt's height is fixed by an assumed volume for each oxide, which the added thickness mostly repeats.", "note": "This is one small glass. Its step scatters from glass to glass by 0.6 to 1.2 V, depending on the layer, so only the mean of many is a prediction. A state's shares are of its weight inside VASP's PAW spheres, and another division would give other shares.", "zero_of_the_shifts": "The blank only adds HfO₂ to HfO₂, which should shift nothing, yet its vacuum step lies 0.41 ± 0.05 V from that of the stack with no layer, for an unknown cause. So the zero of these shifts is unsure by about that much, and those from the blank were mostly more negative than the measured ones. This layer's mean shift is negative from the blank and positive from the stack with no layer, so the calculation doesn't show which way it moves a threshold.", "threshold_shift_of_all_cells_V": {"mean": -0.281, "standard_error": 0.092, "cells": 128, "mean_from_the_stack_with_no_layer": 0.129}, "r2SCAN": {"vacuum_step_hafnia_less_silica_eV": 1.453, "slab_gap_eV": 1.392, "highest_filled_state_shares": {"O": 0.94, "Si": 0.0, "Hf": 0.05, "Yb": 0.0, "W": 0.0}, "lowest_empty_state_shares": {"O": 0.21, "Si": 0.0, "Hf": 0.0, "Yb": 0.06, "W": 0.73}, "threshold_shift_V": -3.18, "largest_force_left_eV_per_angstrom": 0.447, "dopants": {"W": {"effective_coordination_number": 4.34, "oxygen_bond_angstrom": 1.829, "share_of_its_oxygens_on_Si": 0.04, "share_of_its_oxygens_on_Hf": 0.44}, "Yb": {"effective_coordination_number": 4.99, "oxygen_bond_angstrom": 2.195, "share_of_its_oxygens_on_Si": 0.36, "share_of_its_oxygens_on_Hf": 0.32}}, "Si_O_Si_bridges": 44, "oxygens_on_one_Si": 8, "O_O_bonds": 0}, "structure_from_the_learned_potentials": {"cell_angstrom": [10.5, 10.5, 32.0], "elements": "O O O Si O Si Si Si Si O O O Si O O Si O O Si O Si O O Si O Si O Si O Si O O O O O Si O O Si O Si O O O O O O Si O O O O O O O Si O Si Si Si Si O Si O O O O O Si O O O O Hf O Hf Hf O O O O O O O O O Hf Hf O O O Hf O Hf O O O O Hf O Hf O O O Hf O Hf Hf O O O O Hf Hf Hf O Hf Hf O Hf O O O Hf Hf Hf O O O Hf O Hf O O O O O O O O Hf O O O Yb O O Yb O O Yb O Yb O O W O O O Yb O O O O W O O O Yb O O W W O O W O O O O O W O", "tags": "101001111001011111000011000010001111110101010010000100011110101101010100221221221222211121211122222122112111212212211112111122121221112121111222111111111111111111111111111111111111111", "positions_angstrom": [[4.069, 6.188, 12.501], [8.64, 5.703, 7.735], [1.95, 9.77, 9.499], [5.654, 4.928, 6.925], [6.681, 10.021, 9.034], [5.402, 0.466, 9.019], [9.959, 3.073, 13.532], [3.937, 6.483, 10.918], [1.7, 4.87, 9.422], [6.353, 4.644, 8.371], [8.553, 8.902, 7.616], [3.025, 5.387, 10.202], [1.719, 0.686, 8.716], [5.942, 1.437, 13.106], [7.529, 5.907, 11.928], [9.383, 0.371, 11.089], [4.324, 9.748, 8.684], [9.624, 1.953, 10.642], [2.967, 1.622, 6.146], [2.766, 3.223, 5.835], [8.082, 9.222, 9.114], [2.188, 3.916, 8.204], [7.755, 7.879, 10.025], [0.6, 2.55, 10.896], [8.873, 7.211, 5.587], [7.969, 4.474, 8.581], [9.904, 9.843, 5.575], [2.728, 4.519, 6.789], [9.43, 4.32, 12.61], [0.227, 0.651, 6.116], [0.451, 7.987, 6.957], [4.494, 1.259, 5.653], [7.179, 3.195, 11.789], [9.296, 10.007, 9.748], [8.521, 4.572, 10.058], [3.168, 8.738, 9.169], [1.626, 1.644, 10.035], [6.485, 7.9, 12.482], [8.563, 2.838, 6.194], [4.431, 9.842, 12.369], [8.208, 5.837, 6.164], [5.067, 1.119, 10.488], [2.876, 1.287, 7.741], [3.275, 1.541, 12.542], [8.455, 3.114, 7.807], [5.592, 3.574, 6.059], [0.278, 3.36, 14.83], [9.53, 8.482, 6.403], [0.432, 0.506, 7.732], [6.58, 5.996, 6.116], [1.726, 0.815, 5.454], [3.342, 7.98, 10.612], [4.114, 5.325, 7.05], [0.811, 6.047, 8.743], [7.326, 1.817, 5.778], [6.791, 7.149, 11.065], [2.473, 8.344, 13.466], [4.706, 0.902, 12.105], [3.778, 5.309, 13.918], [1.43, 6.865, 7.491], [7.434, 1.77, 12.546], [1.761, 5.754, 6.34], [8.19, 4.43, 11.609], [0.776, 4.073, 10.452], [8.563, 4.352, 5.508], [9.155, 7.384, 13.887], [5.712, 1.647, 7.892], [5.467, 6.571, 10.35], [5.797, 2.002, 6.321], [7.873, 0.464, 11.706], [2.737, 7.598, 8.121], [9.898, 2.016, 5.812], [8.157, 3.087, 24.732], [9.631, 10.086, 26.117], [1.548, 9.952, 20.829], [9.633, 3.086, 26.117], [1.794, 8.336, 25.014], [7.58, 4.608, 18.995], [0.427, 4.834, 26.484], [2.907, 6.586, 24.729], [9.179, 3.355, 21.267], [5.628, 6.588, 24.535], [8.486, 1.338, 26.545], [3.234, 4.836, 26.543], [8.155, 6.589, 24.733], [9.288, 6.375, 21.15], [5.24, 3.084, 22.377], [1.523, 5.586, 16.119], [0.426, 8.337, 26.488], [2.226, 1.133, 18.87], [5.626, 10.086, 24.536], [5.379, 10.139, 22.408], [4.311, 4.841, 22.353], [0.391, 6.733, 22.374], [0.38, 3.086, 24.529], [5.675, 1.336, 26.492], [2.909, 3.086, 24.729], [8.486, 8.338, 26.546], [4.38, 3.085, 26.119], [4.192, 1.384, 22.718], [7.044, 1.338, 25.021], [3.233, 1.337, 26.542], [4.171, 8.022, 22.116], [3.43, 8.239, 19.298], [7.045, 4.837, 25.019], [10.042, 1.344, 17.53], [5.436, 6.437, 22.468], [0.147, 10.068, 22.384], [0.378, 10.085, 24.53], [6.914, 4.884, 22.885], [0.378, 6.587, 24.53], [8.487, 4.839, 26.544], [8.01, 8.364, 21.261], [7.042, 8.338, 25.022], [1.796, 4.835, 25.014], [1.57, 1.246, 22.865], [7.827, 1.314, 17.319], [2.811, 1.361, 21.08], [9.513, 8.356, 22.654], [4.378, 10.086, 26.12], [3.673, 9.094, 15.626], [4.423, 3.819, 13.99], [1.064, 4.868, 22.85], [7.908, 4.899, 20.961], [1.795, 1.337, 25.013], [9.631, 6.587, 26.117], [9.228, 10.078, 20.83], [5.675, 4.836, 26.489], [1.438, 2.766, 20.808], [4.378, 6.585, 26.119], [5.63, 3.086, 24.535], [8.06, 1.315, 21.229], [6.67, 6.646, 20.92], [1.335, 9.734, 16.905], [3.233, 8.336, 26.541], [6.72, 8.357, 22.903], [0.426, 1.337, 26.485], [9.544, 1.289, 22.635], [1.559, 8.418, 22.934], [6.756, 1.319, 22.854], [0.331, 2.987, 22.351], [2.906, 10.087, 24.73], [8.155, 10.087, 24.733], [5.674, 8.336, 26.494], [5.766, 3.17, 19.018], [0.977, 7.469, 15.452], [7.411, 5.223, 14.574], [2.087, 10.074, 12.279], [8.649, 2.061, 13.604], [1.658, 7.057, 20.833], [6.103, 3.344, 15.43], [3.243, 4.419, 16.544], [8.52, 4.841, 17.161], [5.888, 4.81, 16.832], [6.672, 3.141, 20.978], [4.298, 5.734, 17.379], [6.78, 10.086, 21.008], [7.597, 1.655, 19.168], [0.738, 2.491, 12.54], [4.667, 8.287, 13.882], [5.901, 1.976, 17.046], [0.068, 5.047, 17.169], [8.096, 2.978, 16.208], [6.617, 7.998, 15.002], [1.953, 8.971, 15.198], [2.754, 6.734, 17.262], [0.057, 10.301, 11.953], [2.197, 1.878, 16.18], [2.35, 2.754, 14.223], [7.406, 9.849, 16.834], [1.446, 10.495, 14.328], [2.811, 8.503, 20.859], [7.534, 6.886, 13.922], [2.189, 5.005, 14.105], [4.372, 6.377, 14.955], [7.138, 8.138, 17.412], [5.491, 7.378, 17.459], [4.3, 2.574, 20.456], [8.289, 6.976, 16.744], [7.68, 8.242, 19.062], [4.404, 5.109, 18.992], [1.292, 0.976, 17.418], [4.006, 10.153, 20.932]]}, "structure_after_r2SCAN": {"cell_angstrom": [10.5, 10.5, 32.0], "elements": "O O O Si O Si Si Si Si O O O Si O O Si O O Si O Si O O Si O Si O Si O Si O O O O O Si O O Si O Si O O O O O O Si O O O O O O O Si O Si Si Si Si O Si O O O O O Si O O O O Hf O Hf Hf O O O O O O O O O Hf Hf O O O Hf O Hf O O O O Hf O Hf O O O Hf O Hf Hf O O O O Hf Hf Hf O Hf Hf O Hf O O O Hf Hf Hf O O O Hf O Hf O O O O O O O O Hf O O O Yb O O Yb O O Yb O Yb O O W O O O Yb O O O O W O O O Yb O O W W O O W O O O O O W O", "tags": "101001111001011111000011000010001111110101010010000100011110101101010100221221221222211121211122222122112111212212211112111122121221112121111222111111111111111111111111111111111111111", "positions_angstrom": [[3.803, 6.176, 12.53], [8.64, 5.703, 7.735], [1.892, 9.738, 9.401], [5.654, 4.928, 6.925], [6.681, 10.021, 9.034], [5.41, 0.492, 9.046], [10.009, 3.15, 13.544], [3.886, 6.482, 10.97], [1.701, 4.873, 9.426], [6.353, 4.644, 8.371], [8.553, 8.902, 7.616], [3.028, 5.39, 10.172], [1.719, 0.686, 8.716], [5.949, 1.459, 13.103], [7.594, 6.025, 11.938], [9.426, 0.368, 11.182], [4.313, 9.785, 8.767], [9.664, 1.921, 10.634], [2.967, 1.622, 6.146], [2.766, 3.223, 5.835], [8.082, 9.222, 9.114], [2.188, 3.916, 8.204], [7.688, 7.849, 9.947], [0.625, 2.542, 10.902], [8.873, 7.211, 5.587], [7.969, 4.474, 8.581], [9.904, 9.843, 5.575], [2.728, 4.519, 6.789], [9.48, 4.386, 12.603], [0.227, 0.651, 6.116], [0.451, 7.987, 6.957], [4.494, 1.259, 5.653], [7.209, 3.287, 11.907], [9.255, 9.964, 9.866], [8.482, 4.562, 10.071], [3.144, 8.746, 9.196], [1.663, 1.643, 10.039], [6.459, 8.097, 12.382], [8.563, 2.838, 6.194], [4.236, 10.119, 12.296], [8.208, 5.837, 6.164], [5.118, 1.272, 10.459], [2.876, 1.287, 7.741], [3.381, 1.968, 12.59], [8.455, 3.114, 7.807], [5.592, 3.574, 6.059], [0.354, 3.485, 14.805], [9.53, 8.482, 6.403], [0.432, 0.506, 7.732], [6.58, 5.996, 6.116], [1.726, 0.815, 5.454], [3.365, 7.977, 10.605], [4.114, 5.325, 7.05], [0.811, 6.047, 8.743], [7.326, 1.817, 5.778], [6.767, 7.171, 11.063], [2.692, 8.985, 14.084], [4.684, 1.156, 12.064], [3.824, 5.803, 14.137], [1.43, 6.865, 7.491], [7.46, 1.856, 12.673], [1.761, 5.754, 6.34], [8.206, 4.531, 11.648], [0.777, 4.064, 10.444], [8.563, 4.352, 5.508], [9.337, 7.796, 13.652], [5.712, 1.647, 7.892], [5.443, 6.482, 10.464], [5.797, 2.002, 6.321], [7.956, 0.536, 11.868], [2.737, 7.598, 8.121], [9.898, 2.016, 5.812], [8.088, 4.573, 25.15], [9.561, 11.572, 26.535], [1.496, 11.458, 21.243], [9.563, 4.572, 26.535], [1.724, 9.822, 25.432], [7.698, 6.03, 19.412], [0.357, 6.32, 26.902], [2.837, 8.072, 25.147], [9.22, 4.873, 21.713], [5.558, 8.073, 24.953], [8.416, 2.823, 26.963], [3.165, 6.322, 26.961], [8.086, 8.075, 25.151], [9.228, 7.853, 21.639], [5.28, 4.567, 22.813], [1.809, 6.662, 16.41], [0.356, 9.822, 26.905], [2.339, 2.456, 19.304], [5.557, 11.572, 24.954], [5.429, 11.706, 22.87], [4.308, 6.249, 22.733], [0.331, 8.211, 22.815], [0.31, 4.571, 24.947], [5.605, 2.821, 26.91], [2.839, 4.572, 25.146], [8.416, 9.824, 26.964], [4.311, 4.571, 26.537], [4.189, 2.909, 23.142], [6.974, 2.823, 25.439], [3.164, 2.823, 26.96], [3.95, 9.094, 22.312], [3.28, 9.756, 19.59], [6.976, 6.323, 25.437], [10.206, 2.357, 17.867], [5.395, 7.872, 22.883], [0.136, 11.539, 22.821], [0.308, 11.571, 24.948], [6.869, 6.311, 23.289], [0.308, 8.072, 24.948], [8.417, 6.324, 26.962], [7.984, 9.832, 21.75], [6.972, 9.823, 25.44], [1.726, 6.32, 25.432], [1.558, 2.714, 23.293], [7.993, 2.582, 17.778], [2.823, 2.784, 21.55], [9.449, 9.84, 23.125], [4.308, 11.571, 26.538], [4.242, 10.084, 15.764], [4.442, 4.318, 14.445], [1.036, 6.36, 23.262], [7.903, 6.367, 21.401], [1.725, 2.822, 25.431], [9.562, 8.072, 26.534], [9.214, 11.53, 21.297], [5.606, 6.321, 26.907], [1.495, 4.208, 21.225], [4.309, 8.07, 26.537], [5.56, 4.571, 24.953], [8.108, 2.793, 21.684], [6.671, 8.113, 21.358], [1.827, 10.846, 17.368], [3.164, 9.822, 26.959], [6.578, 9.858, 23.297], [0.356, 2.823, 26.902], [9.563, 2.786, 23.046], [1.509, 9.883, 23.326], [6.76, 2.815, 23.286], [0.364, 4.474, 22.767], [2.836, 11.572, 25.148], [8.085, 11.573, 25.151], [5.604, 9.822, 26.912], [5.893, 4.446, 19.488], [1.083, 8.529, 15.963], [7.518, 5.886, 14.731], [2.072, 10.571, 12.806], [8.67, 2.19, 13.738], [1.405, 8.582, 21.133], [6.17, 4.533, 15.926], [3.541, 5.747, 17.182], [8.777, 6.064, 17.641], [6.172, 6.183, 17.209], [6.736, 4.564, 21.397], [4.655, 7.11, 17.755], [6.781, 11.598, 21.42], [7.818, 3.086, 19.585], [0.76, 2.498, 12.55], [4.879, 8.99, 14.056], [6.051, 3.212, 17.544], [0.359, 6.007, 17.384], [8.234, 4.213, 16.686], [6.977, 8.733, 14.888], [2.442, 9.783, 15.859], [3.169, 8.217, 17.112], [0.132, 10.338, 12.04], [2.38, 3.029, 16.596], [2.42, 3.099, 14.48], [7.664, 11.101, 17.138], [1.929, 11.32, 14.803], [2.693, 9.913, 21.203], [7.672, 7.444, 13.862], [2.278, 5.638, 14.669], [4.7, 6.98, 14.813], [7.473, 9.441, 17.866], [5.782, 8.768, 17.748], [4.377, 3.909, 20.812], [8.566, 8.214, 17.192], [7.937, 9.639, 19.53], [4.71, 6.679, 19.434], [1.492, 2.098, 17.838], [3.935, 11.482, 21.572]]}, "run_times": ["melt and quench of 2 cells with the learned potential PET-MAD, 64 runs (183 atoms): 2,363 to 5,221 s each on 4 vCPUs (AMD EPYC, Intel Xeon).", "r²SCAN relaxation in VASP, 128 runs (183 atoms): 1,918 to 6,652 s each on 16 vCPUs (AMD EPYC, Intel Xeon).", "HSE06 single point in VASP, 4 runs (183 atoms): 1,917 to 3,871 s each on 16 vCPUs (AMD EPYC)."]}